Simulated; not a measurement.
{"formula": "MgSiN2", "space_group": "Pna2_1", "property": "barrier to an ion's migration", "of": {"ion": "Mg", "charge": 2, "mechanism": "vacancy", "path": "the easiest"}, "method": {"name": "HSE06 in a supercell, on paths from nudged elastic bands in the learned potential PET-MAD", "program": "The DFT code, with UPET 0.3.1 and ASE 3.30 for the paths", "known_error": "In our tests on 21 barriers of charged defects in insulators, nearly all of them vacancies, HSE06 missed the measured one by 0.16 eV on average and was too low in 17, where r²SCAN missed by 0.13 eV."}, "notes": ["The barrier is the least energy, above the lowest form of one isolated vacancy, at which the hops that were found join into an endless path. The energy to make the vacancy, its binding to other defects, and zero-point motion are left out.", "The supercell has 64 atoms and repeats every 9.7 Å, with the crystal's lattice held. The vacancy is made by removing Mg²⁺, against a uniform background charge, so no polaron goes with it. The lattice is r²SCAN's, and HSE06's own could give another barrier. The potential has no notion of charge, so its own energies may be those of another charge.", "The potential's own values, the neighbours at the saddle and the size corrections come from structures that the learned potential PET-MAD relaxed and DFT didn't. The potential was trained on r²SCAN, and has no notion of charge.", "Each energy has its own size correction, for the strain between the defect and its periodic copies, which the potential finds in a cell of 256 atoms. By a sum over point charges, the charge's interaction with its copies makes the barrier too high by about 0.7 eV divided by the static permittivity, which wasn't calculated.", "HSE06 samples the supercell's whole zone with one special k-point.", "Fixed settings of the search for hops, unless a run says otherwise: BFGS relaxes the defect's forms to 0.015 eV/Å or for 150 steps, whichever comes first. A band starts with 5 to 9 images between its ends, and has springs of 1 eV/Å² and the improved tangent. FIRE moves it to 0.3 eV/Å or for 25 steps, and then, with its top image climbing and looser limits for the others, to 0.04 eV/Å or for 80 steps. A band that passes a resting place is split there. A top image that hasn't settled is then moved on its own, by BFGS. A hop is given up if its ends relax to other places, if over 0.12 eV/Å is left on its top image, or if an atom jumps over 2.2 Å between images. In a larger cell BFGS relaxes each form and saddle to 0.01 eV/Å or for 110 steps, with a saddle kept from moving along its band. Any band still running 120 minutes into the search is stopped, and so is any relaxation at 180 minutes.", "Fixed settings of DFT's correction of a hop: it takes up to 10 quasi-Newton steps, which start from the potential's force constants and move no atom over 0.2 Å. They end once the next is predicted to change the energy by under 0.02 eV, or 0.06 after the last that is allowed, and that change is added. A saddle whose first forces reach 0.15 eV/Å (rms) is also tested by a step off it, if any step is left. HSE06 takes its own such steps after the semilocal functional's, from that one's geometry and force constants wherever it has settled the cell.", "The remaining notes are on the crystal's structure and ground state.", "The gap in r²SCAN is typically 20 to 30% too narrow, by our tests."], "caution": "Some of these results are doubtful; see the notes after them.", "structure": {"cell": {"a": 5.272, "b": 6.453, "c": 4.985}, "sites": [["Mg", "4a", 0.0846, 0.1228, 0], ["Si", "4a", 0.0701, 0.6254, 0.0124], ["N", "4a", 0.0484, 0.5953, 0.3594], ["N", "4a", 0.1094, 0.1557, 0.4229]], "relaxed_in": "r²SCAN", "starting_structure": "a calculated one from the Materials Project"}, "values": {"barrier_eV": 0.58, "path_crosses_the_crystal": "along a", "hops_calculated_in_DFT": [{"between": "two Mg sites", "length_Å": 3.11, "direction": "along ⟨210⟩", "saddle_above_the_lowest_form_eV": 0.58}], "neighbours_of_the_moving_ion": {"at_the_limiting_saddle": "3 N at 1.94 to 2.08 Å and 5 Si at 2.67 to 3.03 Å", "nearest_other_atom_there": "N at 2.85 Å", "nearest_N_there_had_they_not_moved": "1.81 to 2.07 Å", "nearest_N_when_it_is_on_its_lattice_site": "4 at 2.07 to 2.12 Å"}, "size_correction_in_the_barrier_eV": -0.05, "by_the_learned_potential_alone": {"barrier_eV": 0.6, "energies_along_the_limiting_hop_without_size_correction_eV": [0.0, 0.41, 0.58, 0.58, 0.65, 0.38, 0.01], "limiting_hop_bows_by_Å": 0.5}}, "ground_state": {"method": "r²SCAN", "program": "dft", "energy_above_hull_meV_per_atom": 0, "magnetic_order": "none"}, "notes_on_the_results": {"notes": ["For the vacancy and the saddle, DFT's energy is that of a structure which the potential relaxed and DFT didn't, since DFT's forces on it were already small.", "For comparison, r²SCAN by the DFT code puts the limiting saddle 0.58 eV above the same form of the vacancy, with the same correction for the cell's size, where HSE06 has 0.58. The semilocal functional's forces were already small for the vacancy and the saddle, which it left as the potential had relaxed them.", "On the vacancy and the saddle as the potential had relaxed them, HSE06 found forces of 0.12 and 0.10 eV/Å (rms), so small that the gain from relaxing was only estimated.", "HSE06's barrier was sought only for the easiest path. In the semilocal functional, the easiest path takes 0.58 eV, and joining hops into one network in all three directions takes 1.09 eV, by a calculation that rests partly on structures which only the potential relaxed.", "In the supercell the potential has 0.65 eV for the saddle that limits its own easiest path, and on the same structures, with no atom moved, a second potential, PET-OMat, has 0.64 eV.", "The search follows a limited number of forms and hops, and can miss a lower path. Of 4 candidate hops, 2 were followed to a saddle.", "The remaining notes are on the crystal's structure and ground state.", "Learned potentials relaxed some other structures of this formula and put them higher, and DFT didn't calculate them, so one may still be lower."]}, "run_times": {"this_property": ["HSE06 single point, 3 runs: from 11 s (16 atoms, 24 k-points) to 23 s (63 atoms, 1 k-point, charged cell) on 16 vCPUs (AMD EPYC), summing to 57 s.", "r²SCAN single point, 3 runs: from 7 s (16 atoms, 24 k-points) to 13 s (63 atoms, 1 k-point, charged cell) on 4 vCPUs (AMD EPYC), summing to 32 s.", "The learned potential PET-MAD, relaxations and nudged elastic bands for a vacancy's hops (63 atoms, at least 2 paths, minima and saddles relaxed again with 255 atoms): 89 s on 16 vCPUs (Intel Xeon).", "The learned potential PET-MAD, finite-difference Hessian to precondition DFT's steps, 2 runs (63 atoms): 46 to 49 s each on 4 vCPUs (Intel Xeon).", "Together these used 47 vCPU-minutes."]}}